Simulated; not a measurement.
{"formula": "LaY14Sc", "space_group": "P4/mmm", "property": "orbital make-up of the electronic states", "method": {"name": "r²SCAN, with Löwdin's projections of the states", "program": "our DFT code", "known_error": "In our tests on 61 crystals, our DFT code and VASP agreed within 0.05 eV on a centre and 1 point on a share nine times in ten, but another choice of orbitals often changes a share by 10 to 60% of itself, and typically moves a centre by 0.1 eV, or by 0.3 for an early metal's d and 0.7 for a metal's p."}, "notes": ["Our DFT code projects the states on free atoms' orbitals, made orthogonal by Löwdin's method, and our own script averages over energy, so counts and shares are approximate.", "The remaining notes are on the crystal's structure and ground state.", "r²SCAN can give a metal moments that are too large, or that the real one lacks, and can choose the wrong order."], "values": {"filled_shells": null, "shares_at_the_fermi_level_percent": null}, "structure": {"cell": {"a": 7.24, "c": 10.154}, "sites": [["La", "1a", 0, 0, 0], ["Y", "1b", 0, 0, 0.5], ["Y", "1d", 0.5, 0.5, 0.5], ["Y", "2e", 0, 0.5, 0.5], ["Y", "2f", 0, 0.5, 0], ["Y", "8r", 0.2536, 0.2536, 0.2477], ["Sc", "1c", 0.5, 0.5, 0]], "relaxed_in": "r²SCAN", "starting_structure": "a calculated one from the Alexandria database"}, "ground_state": {"method": "r²SCAN", "program": "our DFT code", "energy_above_hull_meV_per_atom": 84, "magnetic_order": "ferrimagnetic"}, "notes_on_the_results": {"notes": ["A run for this analysis departs from the ground state's: a moment differs by 0.72 μB. So one of the two isn't converged, or they are in different states. For that reason its figures, which follow, don't count as the crystal's values. Filled states per atom, of the shells that this analysis covers, with their centre, and in brackets their mean energies around the 10% and the 90% mark: La 5d, 2.7 electrons at −0.97 eV (−2.06 to −0.22); La 4f, 0.1 electrons at −0.36 eV (−1.19 to −0.04); Y 4d, 2.1 electrons at −0.85 eV (−1.95 to −0.14); Sc 3d, 1.6 electrons at −0.68 eV (−1.71 to −0.07). Energies are from the Fermi level, and states are counted down to −12 eV, or −17 for La 5d, Y 4d and Sc 3d. A shell may have gaps between its marks, and a little weight in a distant band can pull either one far out. The d shells of La, Y and Sc are wide enough to take in part of their neighbours' states, so their counts can be too high. The f shell of La is empty in the free atom, so what is counted in it is mixed in from other states, and depends much on the projection.", "A run for this analysis departs from the ground state's: a moment differs by 0.72 μB. So one of the two isn't converged, or they are in different states. For that reason its figures, which follow, don't count as the crystal's values. States at the Fermi level, per eV and per atom of each element: La 5d 0.821, La 4f 0.211, Y 4d 1.246 and Sc 3d 1.914. So the states there are 4% La 5d, 1% La 4f, 75% Y 4d, 8% Sc 3d and 12% in other orbitals. The d shells of La, Y and Sc are wide enough to take in part of their neighbours' states, so their shares can be too high. All the states, of both spins, per eV and atom: 1.452 at the Fermi level. Below it they average 1.560 over 0.3 eV and 1.236 over 1.5 eV, and above it 1.735 and 1.601. Within 1.5 eV of the Fermi level, and averaged over about 0.1 eV, that density is highest (1.79) at +0.10 eV. It is lowest (0.91) at −1.15 eV."]}, "run_times": {"this_property": ["Our DFT code, r²SCAN single point with density of states, 4 runs (16 atoms, 567-point k-mesh for the density of states, spin-polarised): from 2.2 min (100 k-points) to 4.7 min (384 k-points) on 16 vCPUs (AMD EPYC), summing to 13 min."]}}